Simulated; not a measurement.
{"formula": "Ba6Mn5OS15", "space_group": "C222_1", "property": "band gap and magnetic moments under pressure", "method": {"name": "r²SCAN, from cells of slightly less and more volume with the shape and atoms relaxed, at 0 K", "program": "dft", "known_error": "In our tests of r²SCAN on nine mostly stiff crystals without moments, the gap's dE/d ln V was on average 1.0 eV from the measured one and its dE/dP 7 meV per GPa, though a soft crystal's error per GPa can be many times that, and those tests say nothing of a magnet's slopes."}, "notes": ["The remaining notes are on the crystal's structure and ground state.", "r²SCAN can choose the wrong magnetic order, or give one to a crystal that really has none."], "caution": "Some of these results are doubtful; see the notes after them.", "values": {"gap_slope_with_pressure_meV_per_GPa": -9.0, "gap_slope_with_log_volume_eV": 0.45, "least_direct_gap_slope_with_log_volume_eV": 0.91, "log_moment_slope_with_log_volume": 0.42, "hydrostatic_bulk_modulus_GPa": 49.8}, "structure": {"cell": {"a": 6.611, "b": 15.555, "c": 23.623}, "sites": [["Ba", "8c", 0.2012, 0.1426, 0.0229], ["Ba", "8c", 0.2077, 0.0969, 0.8215], ["Ba", "8c", 0.2136, 0.387, 0.827], ["Mn", "4a", 0.6999, 0, 0], ["Mn", "8c", 0.1916, 0.2496, 0.1933], ["Mn", "8c", 0.203, 0.3748, 0.0926], ["O", "4b", 0, 0.2518, 0.25], ["S", "4b", 0, 0.7573, 0.25], ["S", "8c", 0.039, 0.4818, 0.4291], ["S", "8c", 0.0331, 0.265, 0.3842], ["S", "8c", 0.0587, 0.0185, 0.5717], ["S", "8c", 0.0751, 0.2345, 0.6143], ["S", "8c", 0.1997, 0.4091, 0.1898], ["S", "8c", 0.212, 0.1024, 0.1901], ["S", "8c", 0.2011, 0.3481, 0.9949]], "relaxed_in": "r²SCAN", "starting_structure": "a guess, made by putting other elements into another crystal's structure, and relaxing or resizing it with learned potentials"}, "ground_state": {"method": "r²SCAN", "program": "dft", "energy_above_hull_meV_per_atom": 50, "band_gap_eV": 0.33, "magnetic_order": "antiferromagnetic"}, "notes_on_the_results": {"notes": ["With 1% less and more volume (steps of 0.01 in ln V), and the shape and atoms relaxed, in the same magnetic order, the pressure changes by +0.51 and −0.48 GPa, which is a bulk modulus of 49.8 GPa. Each 1% of volume changes a by 0.33%, b by 0.29% and c by 0.38%.", "The r²SCAN gap changes by −5 meV when squeezed and by +4 meV when stretched, so dE/d ln V is 0.45 eV and dE/dP is −9.0 meV per GPa.", "The least direct gap changes by −9 meV when squeezed and by +9 meV when stretched, so its dE/d ln V is 0.91 eV and its dE/dP is −18.2 meV per GPa.", "The integral of the spin density's size, which is 0.68 μB per atom, changes by −0.42% when squeezed and by +0.42% when stretched, so d ln m/d ln V is 0.42.", "Its elastic constants didn't settle whether the structure is mechanically stable, and these results are for it with its symmetry kept.", "A slope of under 1 eV in the volume is within the method's error, so even its sign is unsure.", "The remaining notes are on the crystal's structure and ground state.", "In its magnetic order, a distortion shifts atoms by up to 0.01 Å, which is averaged out in the structure that is given.", "Without a U, the gap in r²SCAN of a compound with moments on an open d shell can be several times too narrow."]}, "run_times": {"this_property": ["r²SCAN relaxation in a fixed cell, 7 runs (108 atoms, 24 k-points, spin-polarised): from 6.7 min (1 step) to 34 min (8 steps) on 16 vCPUs (Intel Xeon), summing to 2.5 h.", "r²SCAN single point with band energies, 3 runs (108 atoms, 24 k-points, bands at 19 k-points, spin-polarised): 8.4 to 9.2 min each on 16 vCPUs (Intel Xeon), summing to 26 min.", "Together these used 47 vCPU-hours."]}}